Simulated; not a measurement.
{"formula": "ScVO4", "space_group": "I4_1/amd", "property": "point defect", "of": {"defect": "Zr on Sc's site"}, "method": {"name": "HSE06 supercell at one k-point, with the atoms relaxed from where r²SCAN left them after a search in PBEsol, and corrected for its size, with r²SCAN's changes of energy in a larger supercell of 192 atoms", "program": "VASP 6.6.1, with our DFT code for the band gap and the permittivities, and pydefect 0.10.1 for the correction", "known_error": "Twenty donors' levels were 0.13 eV from measured ones on average, but the eight deeper than 0.1 eV were 0.3 off and the worst 1.2; those tests had no larger supercell and no relaxation in the hybrid."}, "notes": ["Charges from +1 to −1 were calculated, in a supercell of 72 atoms whose images lie 9.6 Å apart. There, at one mean-value k-point, away from Γ, VASP relaxed eight defect structures with PBEsol, and then, with r²SCAN, the best at each charge that the defect held. A relaxation stops, often at its first step in the second functional, once it is predicted to gain under 4 meV more in the first or 8 meV in the second, and that gain is counted. One that runs out of steps may have up to 50 meV left. The size correction (after Kumagai and Oba) uses a static permittivity of 13 to 28 by axis.", "Only the nearest neighbours are listed, so longer bonds may be left out.", "In such a compound of V, HSE06's gap may be too wide as well as too narrow, and the levels' depths err with it.", "The remaining notes are on the crystal's structure and ground state.", "In our tests on thirteen oxides of pentavalent V, the gap in r²SCAN was from 13% narrower than the measured one to 30% wider, and more often wider."], "values": {"host_band_gap_eV": 4.24, "stable_charges": [1, 0], "further_charges_may_be_stable": true, "transition_levels": [{"charges": "+1/0", "above_valence_band_eV": 3.52, "below_conduction_band_eV": 0.73}], "capture_of_a_carrier": {"charge_before": 0, "captures": "hole", "zero_phonon_line_eV": 3.52, "relaxation_energy_eV": 1.19, "mean_phonon_energy_meV": 89, "huang_rhys_factor": 13.3, "classical_barrier_to_nonradiative_capture_eV": 1.13, "emission_peak_if_radiative_eV": 2.33, "emission_width_at_300_K_eV": 0.79}}, "structure": {"origin_choice": 2, "cell": {"a": 6.781, "c": 6.116}, "sites": [["Sc", "4a", 0, 0.75, 0.125], ["V", "4b", 0, 0.25, 0.375], ["O", "16h", 0, 0.0571, 0.197]], "relaxed_in": "r²SCAN", "starting_structure": "a measured one from the Crystallography Open Database"}, "ground_state": {"method": "r²SCAN", "program": "our DFT code", "energy_above_hull_meV_per_atom": 0, "magnetic_order": "none"}, "notes_on_the_results": {"notes": ["VASP then relaxed the perfect cell and two of the defect's structures in HSE06, on the same lattice. The perfect cell's atoms moved by up to 0.01 Å, which gained 0.13 eV, and the defect's structures were given the same moves beforehand. The valence-band top is the perfect cell's highest level, moved by r²SCAN's step from its k-point to the true top. The gap of 4.24 eV is HSE06's by our DFT code on r²SCAN's structure, plus the 0.08 eV by which relaxing widened it at the cell's k-point.", "With r²SCAN, VASP also relaxed the states that are stable or nearly so in a larger supercell, of 192 atoms whose images lie 13.6 Å apart, and corrected them likewise. That changed their energies by +0.01 eV at +1 and 0.00 eV at 0. HSE06 wasn't run in that cell, and its energies at those charges are given the same changes.", "As the Fermi level rises through the gap, the defect's charge goes from +1 to 0. (+1/0) lies 3.52 eV above the valence-band top and 0.73 eV below the conduction-band bottom. No negative state was found to be stable in the gap (but no starting structure put a second electron into the first one's distortion).", "Counting from the valence-band top, the study from r²SCAN's energies, in HSE06's gap of 4.16 eV on r²SCAN's structure, has (+1/0) at 3.58 eV. That study's energy at a charge of 0 isn't plain r²SCAN's, whose self-interaction tends to spread a carrier. The trapped electron's energy is taken from its orbital, as calculated in the same structure without that carrier.", "At a charge of +1, it has 8 O at 2.11 to 2.31 Å, where Sc had 8 O at 2.14 to 2.37 Å. At a charge of 0, with one unpaired electron and 92% of the atoms' spin on one V, it has 8 O at 2.14 to 2.39 Å, where Sc had 8 O at 2.14 to 2.37 Å.", "The defect's own relaxation in HSE06 gained 0.01 eV at +1 and 0.04 eV at 0. With self-interaction taken out, the study in r²SCAN traps an electron 0.58 eV from the conduction-band bottom, at a charge of 0. Methods can differ by half an eV or more on such a carrier, even on one structure.", "At a charge of 0 the defect can capture a hole from the valence-band top, which frees 3.52 eV. The atoms then move, by 1.7 amu^½ Å in mass-weighted distance, and give 1.19 eV to phonons, so the emission peaks at 2.33 eV. Of that relaxation, 0.30 eV is the correction for the cell's size, mostly for the ions' polarisation beyond it. The motion and its forces are only those within the cell. By the forces that set off that motion, the phonons' mean energy is 89 meV, and so the Huang–Rhys factor is 13. That makes the band 0.77 eV wide at half its height in the cold, and 0.79 eV at 300 K. The two states' parabolas cross 1.1 eV up, which is the classical barrier to capture without light. Any error in HSE06's gap passes into these energies. Stiff modes rule the phonons' mean energy, so the Huang–Rhys factor is a lower bound. In our one test, HSE06 put the emission of C in GaN 0.6 eV too low.", "Where Zr has a partly filled d or f shell, its levels are less sure, since its starting structures and spins are r²SCAN's, and a hybrid too can misplace such a shell. At a charge of −1 the extra electrons spread widely from each of the search's usual starting structures that settled in PBEsol, whose conduction band lies too low. So four distorted starting structures were relaxed again at a k-point where that band lies 0.33 eV higher. None gave a settled structure with those electrons localised in the gap. A DX centre isn't ruled out."]}, "run_times": {"this_property": ["Our DFT code, r²SCAN single point (12 atoms, 4×4×4 k-mesh): 4 s on 4 vCPUs (Intel Xeon).", "Our DFT code, HSE06 single point (12 atoms, 32 k-points): 7 s on 16 vCPUs (AMD EPYC).", "Our DFT code, r²SCAN single point with band energies (12 atoms, 5×5×5 k-mesh, bands at 4 k-points): 4 s on 4 vCPUs (Intel Xeon).", "Our DFT code, r²SCAN DFPT Γ-point phonons, permittivity and Born charges with their ground state (12 atoms, 4×4×4 k-mesh, further k-points of its own for the field's response): 4 s on one H100 GPU.", "pydefect, finite-size charge corrections, 15 runs: 2 to 4 s each on 4 vCPUs, summing to 33 s.", "Its runs, timed or not, include those on the perfect crystal, and the semilocal search for the defect's structures."]}}